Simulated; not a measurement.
{"formula": "YBiO3", "space_group": "R3c", "property": "Seebeck coefficient against doping and temperature", "of": {"carriers": "electrons"}, "method": {"name": "Boltzmann equation at a constant relaxation time, on r²SCAN's bands with spin–orbit coupling", "program": "The DFT code and BoltzTraP2 26.3.1"}, "notes": ["BoltzTraP2 interpolated the bands from 193 k-points that symmetry leaves distinct, and misses further points near the edges by about 2 meV.", "Each mass is that of one parabolic band with as many electrons and the same conductivity or Seebeck coefficient.", "The values without an axis are for grains of all orientations side by side.", "While one sign of carrier conducts, the coefficient depends on how the relaxation time changes with energy, and not on its length. The second set of values has scattering in proportion to the density of states, which in doped crystals missed measurements by more, nearly always falling short, and sometimes had the wrong sign.", "The highest power factor is sought among the dopings of 10¹⁷ to 10²¹ per cm³ that give the coefficient the carriers' own sign, and leave the Fermi level within 0.5 eV of the gap.", "Doping only moves the Fermi level in the static crystal's bands, which is crude at 10²¹ per cm³. Phonon drag and polarons are left out, and whether the crystal can be so doped or so heated isn't calculated.", "The remaining notes are on the crystal's structure and ground state.", "With spin–orbit coupling a gap in r²SCAN is usually too narrow, so it needn't be nearer the real one than the gap without."], "caution": "Some of these results are doubtful; see the notes after them.", "values": {"net_doping_per_cm3": [1e+18, 1e+19, 1e+20, 1e+21], "seebeck_coefficient_microvolt_per_K": {"300 K": [-574, -377, -189, -56], "600 K": [-666, -468, -274, -104], "900 K": [-718, -520, -324, -140]}, "seebeck_coefficient_with_scattering_by_density_of_states_microvolt_per_K": {"300 K": [-515, -319, -139, -8], "600 K": [-604, -406, -212, -42], "900 K": [-657, -458, -262, -81]}, "seebeck_coefficient_by_axis_microvolt_per_K": {"a": {"300 K": [-575, -378, -190, -59], "600 K": [-670, -472, -277, -109], "900 K": [-723, -525, -328, -145]}, "c": {"300 K": [-571, -374, -187, -47], "600 K": [-658, -460, -265, -91], "900 K": [-707, -509, -312, -127]}}, "conductivity_over_relaxation_time_1e18_per_ohm_m_s": {"300 K": [0.03, 0.3, 2.9, 22], "600 K": [0.025, 0.24, 2.4, 19], "900 K": [0.019, 0.19, 1.9, 15]}, "conductivity_over_relaxation_time_by_axis_1e18_per_ohm_m_s": {"a": {"300 K": [0.031, 0.31, 3.0, 24], "600 K": [0.026, 0.26, 2.5, 20], "900 K": [0.021, 0.21, 2.0, 17]}, "c": {"300 K": [0.028, 0.28, 2.7, 20], "600 K": [0.022, 0.22, 2.1, 16], "900 K": [0.017, 0.17, 1.6, 12]}}, "fermi_level_above_the_conduction_band_bottom_eV": {"300 K": [-0.11, -0.05, 0.02, 0.16], "600 K": [-0.28, -0.16, -0.03, 0.14], "900 K": [-0.48, -0.3, -0.11, 0.1]}, "conductivity_mass_in_electron_masses": {"300 K": [0.95, 0.95, 0.98, 1.3], "600 K": [1.1, 1.1, 1.2, 1.5], "900 K": [1.5, 1.5, 1.5, 1.8]}, "seebeck_mass_in_electron_masses": {"300 K": [1.9, 1.9, 1.9, 1.9], "600 K": [1.9, 1.9, 1.9, 1.9], "900 K": [1.9, 1.9, 1.9, 1.8]}, "highest_power_factor_over_relaxation_time_1e10_W_per_m_K2_s": {"300 K": 11, "600 K": 24, "900 K": 32}, "doping_at_that_power_factor_per_cm3": {"300 K": 2e+20, "600 K": 4e+20, "900 K": 6e+20}, "seebeck_coefficient_at_that_power_factor_microvolt_per_K": {"300 K": -140, "600 K": -163, "900 K": -177}, "gap_of_these_bands_eV": 3.13}, "structure": {"cell": {"a": 6.055, "c": 15.025}, "sites": [["Y", "6a", 0, 0, 0], ["Bi", "6a", 0, 0, 0.2119], ["O", "18b", 0.0464, 0.2907, 0.1118]], "relaxed_in": "r²SCAN", "starting_structure": "a calculated one from the Materials Project"}, "ground_state": {"method": "r²SCAN", "program": "dft", "energy_above_hull_meV_per_atom": 65, "magnetic_order": "none"}, "notes_on_the_results": {"notes": ["The bands have a gap of 3.13 eV, against a gap of 3.59 eV without spin–orbit coupling.", "Within 0.3 eV of their bottom, the conduction bands have minima at a point near k = (0.14, 0.43, 1) (6 valleys, in one spin–orbit branch). Here k is in the reciprocal axes of the conventional cell. Valleys with a barrier of under 15 meV between them count as one. Where the coupling parts the spins, a valley that is named for a point may lie beside it.", "The remaining notes are on the crystal's structure and ground state.", "Another structure of this formula, one built by analogy in space group C2/c, lies 14 meV per atom below the crystal.", "Without spin–orbit coupling, a wide gap in r²SCAN of an oxide of Bi is typically within about 10% of the measured edge of absorption."], "on_the_method": {"known_error": "In our only tests with gaps over 1 eV in r²SCAN, on three oxides and TiCoSb, whose gaps reach 2.2 eV, it fell short of all 14 measured coefficients, typically by a third."}}, "run_times": {"this_property": ["r²SCAN+SOC single point with band energies, 3 runs (10 atoms, 4×4×4 k-mesh): from 15 s (bands at 32 k-points) to 42 s (bands at 156 k-points) on 16 vCPUs (AMD EPYC), summing to 74 s.", "BoltzTraP2, band interpolation and Boltzmann transport (10 atoms, 16 bands, 193 irreducible k-points): 8 s on 4 vCPUs (AMD EPYC).", "BoltzTraP2, band interpolation and search for valleys (10 atoms, 16 bands, 193 irreducible k-points): 3 s on 4 vCPUs (AMD EPYC).", "Together these used 20 vCPU-minutes."]}}